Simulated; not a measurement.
{"formula": "RaSi6N8", "space_group": "Imm2", "property": "spin–orbit splittings at the band edges", "method": {"name": "r²SCAN with spin–orbit coupling", "program": "dft", "known_error": "In our tests on 11 semiconductors with no atom heavier than tellurium, r²SCAN's split-off energies were typically 5% under the measured ones (in Carrier and Wei, arXiv:cond-mat/0403409), while its gaps are usually too narrow, and its spin splittings have had only one test against measurement (Sakano et al., arXiv:1205.3005)."}, "notes": ["The bands, and so the gap, were made self-consistent with spin–orbit coupling, with no atom moved.", "Coordinates of k are in the reciprocal axes of the conventional cell.", "The remaining notes are on the crystal's structure and ground state.", "Nearly all the compounds of Ra from which the hull is built are copies of like elements' compounds, so a missing competing phase is likelier than usual.", "The gap in r²SCAN is typically 20 to 30% too narrow, by our tests."], "structure": {"cell": {"a": 7.979, "b": 9.4, "c": 4.855}, "sites": [["Ra", "2a", 0, 0, 0], ["Si", "4d", 0, 0.3706, 0.515], ["Si", "8e", 0.1998, 0.3389, 1.0114], ["N", "4c", 0.2194, 0, 0.4601], ["N", "4d", 0, 0.3179, 0.8597], ["N", "8e", 0.1782, 0.296, 0.3614]], "relaxed_in": "r²SCAN", "starting_structure": "a guess, made by putting other elements into another crystal's structure, with its cell estimated from like compounds, by learned potentials and a fit to DFT's volumes"}, "values": {"r²SCAN_gap_without_the_coupling_eV": 3.83, "r²SCAN_gap_with_the_coupling_eV": 3.82, "valence_top_at": "near k = (0.45, 0, 0.41)", "conduction_bottom_at": "near k = (0, 1, 0.19)", "valence_spin_splitting_meV": 1, "conduction_spin_splitting_meV": 0}, "ground_state": {"method": "r²SCAN", "program": "dft", "energy_above_hull_meV_per_atom": 0, "magnetic_order": "none"}, "notes_on_the_results": {"notes": ["Without the coupling, neither edge is a threefold level that lies clear of the other bands, so no split-off energy is given.", "Spins at the valence edge: the band's two branches lie within 1 meV of each other. The edge lies 0.128 Å⁻¹ from the zone-boundary point k = (0.5, 0, 0.5), where time reversal makes them meet, and 5.8 meV higher than the band there. That is more than the splitting, so the edge has been moved by something else, and no linear coefficient describes it.", "Spins at the conduction edge: the band's two branches lie within 1 meV of each other. The edge is a valley away from the k-points at which time reversal makes them meet, so it has no linear coefficient. Of such points the band comes nearest to the edge at the zone-boundary point k = (0, 1, 0), 58 meV higher, near which its branches part by 2αk, with α of 0.10 eV Å along [0 1 0] and next to nothing across it."]}, "run_times": {"this_property": ["r²SCAN+SOC single point with band energies (15 atoms, 45 k-points, with a search for the band edges over many further k-points): 2.8 min on 16 vCPUs (Intel Xeon)."]}}